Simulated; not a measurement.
{"formula": "Ca6P3F", "space_group": "Cmc2_1", "property": "orbital make-up of the electronic states", "method": {"name": "r²SCAN+rVV10, with Löwdin's projections of the states", "program": "our DFT code", "known_error": "In our tests on 61 crystals, our DFT code and VASP agreed within 0.05 eV on a centre and 1 point on a share nine times in ten, but another choice of orbitals often changes a share by 10 to 60% of itself, and typically moves a centre by 0.1 eV, or by 0.3 for an early metal's d and 0.7 for a metal's p."}, "notes": ["Our DFT code projects the states on free atoms' orbitals, made orthogonal by Löwdin's method, and our own script averages over energy, so counts and shares are approximate.", "A shell's centre is the mean energy of the middle 80% of its filled states, over all its element's atoms, and its marks are the means around their 10% and 90% points. Its count includes its share of the bonds, so a formally empty shell has one too.", "What a shell has below the lowest energy that is counted, as in the 2s bands of N, O and F, is left out, so its count can be short.", "Energies are from the Fermi level, and states are counted down to −12 eV. A shell may have gaps between its marks, so its centre is a mean and needn't be a level. Weight in a distant band can pull a mark far out, and the centre too.", "Densities of states are of both spins, and are converged to about 5%, except beside narrow peaks and in dips. Those at the Fermi level are averaged over about 0.1 eV, so beside a steep edge they take in its tail.", "The rest of the states lies in shells that aren't named, such as most elements' outer s, or in no orbital, as between the atoms. Most metals' empty p shells aren't projected on, so their neighbours' counts and shares take in part of that weight.", "The empty d shell of Ca is projected on for the shares, and not for the counts.", "The d shell of Ca is wide enough to take in part of the neighbours' states, so its weight at the Fermi level can be too high.", "The remaining notes are on the crystal's structure and ground state.", "r²SCAN+rVV10 can give a metal moments that are too large, or that the real one lacks, and can choose the wrong order."], "caution": "The crystal's structure or ground state is in some doubt; see the notes after the results.", "values": {"filled_shells": {"P 3p": {"electrons_per_atom": 4.9, "centre_eV": -2.94, "lower_mark_eV": -3.8, "upper_mark_eV": -2.3}, "F 2p": {"electrons_per_atom": 5.8, "centre_eV": -8.34, "lower_mark_eV": -8.4, "upper_mark_eV": -8.3}}, "states_at_the_fermi_level_per_eV_per_atom": 0.34, "mean_states_per_eV_per_atom_in_ranges_from_the_fermi_level": {"−1.5 to 0 eV": 0.13, "−0.3 to 0 eV": 0.35, "0 to 0.3 eV": 0.39, "0 to 1.5 eV": 0.63}, "shares_at_the_fermi_level_percent": {"Ca 3d": 60, "P 3p": 9, "F 2p": 1, "the rest": 30}, "states_at_the_fermi_level_per_eV_per_atom_of_its_element": {"Ca 3d": 0.34, "P 3p": 0.11, "F 2p": 0.023}}, "structure": {"cell": {"a": 11.148, "b": 13.777, "c": 6.712}, "sites": [["Ca", "4a", 0, 0.04, 0], ["Ca", "4a", 0, 0.2235, 0.4961], ["Ca", "8b", 0.1592, 0.2684, 0.0095], ["Ca", "8b", 0.1616, 0.4761, 0.5143], ["P", "4a", 0, 0.3895, 0.2281], ["P", "8b", 0.1762, 0.1062, 0.2953], ["F", "4a", 0, 0.1894, 0.8452]], "relaxed_in": "r²SCAN+rVV10", "starting_structure": "a calculated one from the Alexandria database"}, "ground_state": {"method": "r²SCAN+rVV10", "program": "our DFT code", "energy_above_hull_meV_per_atom": 115, "magnetic_order": "ferromagnetic", "kind_of_order_is_decided_in_this_method": false}, "notes_on_the_results": {"notes": ["Within 1.5 eV of the Fermi level the density of states, per eV and atom and averaged over about 0.1 eV, is highest (0.78) at the upper end of that range. Unaveraged, it is under 0.002, as in a gap or a very light band, from about −2.18 to −1.23 eV.", "The remaining notes are on the crystal's structure and ground state.", "The magnetic order is undecided, since a rougher run with opposed spins, which are slight within the atomic spheres, ended near or below parallel spins and wasn't followed up."]}, "run_times": {"this_property": ["Our DFT code, r²SCAN+rVV10 single point with density of states, 2 runs (20 atoms, 96 k-points, 640-point k-mesh for the density of states, spin-polarised): 7.2 to 7.3 min each on 16 vCPUs (Intel Xeon).", "Of these, the runs added for the analysis of the shells (methods run: r²SCAN+rVV10) used 1.9 vCPU-hours.", "Of these, the runs added for the analysis of the Fermi level (methods run: r²SCAN+rVV10) used 1.9 vCPU-hours.", "A calculation may also rest on runs that weren't added for it."]}}